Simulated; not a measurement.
{"formula": "Fe2Co", "space_group": "Cmcm", "property": "plasma frequency and Fermi velocity", "method": {"name": "r²SCAN", "program": "The DFT code and BoltzTraP2 26.3.1", "known_error": "In our tests on 28 metals, its plasma frequencies missed the measured ones by 13% in the median and were mostly too high, most of all in the magnets Fe and FeSn, at 1.7 and 2.6 times the measured."}, "notes": ["BoltzTraP2 interpolated the bands from 491 irreducible k-points. The sums over the Fermi surface are at 300 K, without spin–orbit coupling. The plasma frequency is Drude's, unscreened. All electrons are taken to have one mean free path λ, which isn't calculated. Correlations that make electrons heavier are left out.", "These are the figures of the magnetic order that is given, and can change much with that order.", "The remaining notes are on the crystal's structure and ground state.", "r²SCAN can give a metal moments that are too large, or that the real one lacks, and can choose the wrong order."], "structure": {"cell": {"a": 2.832, "b": 12.143, "c": 4.01}, "sites": [["Fe", "4c", 0, 0.0824, 0.25], ["Fe", "4c", 0, 0.753, 0.25], ["Co", "4c", 0, 0.4173, 0.25]], "relaxed_in": "r²SCAN", "starting_structure": "a calculated one from the Alexandria database"}, "values": {"plasma_frequency_eV": 6.4, "rms_fermi_velocity_1e5_m_per_s": 7.12, "resistivity_times_mean_free_path_1e-16_ohm_m2": 11.0, "lowest_plasma_frequency_eV": 6.25, "highest_plasma_frequency_eV": 6.51, "resistivity_times_mean_free_path_along_best_axis_1e-16_ohm_m2": 10.8, "resistivity_times_mean_free_path_along_worst_axis_1e-16_ohm_m2": 11.4, "spin_polarisation_of_current_percent": 80}, "ground_state": {"method": "r²SCAN", "program": "dft", "energy_above_hull_meV_per_atom": 0, "magnetic_order": "ferromagnetic"}, "notes_on_the_results": {"notes": ["The plasma frequency is 6.51 eV along c, 6.43 along b and 6.25 along a, with a root mean square of 6.40.", "The resistivity times λ is 10.8 × 10⁻¹⁶ Ω m² along a, 10.8 along c and 11.4 along b, with a harmonic mean of 11.0.", "The mean plasma frequency is 6.06 eV for the majority spin and 2.04 eV for the minority spin, which add in squares. In these sums the two spins have 0.13 and 0.22 states per eV and atom, with root-mean-square velocities of 11.0 and 2.88 × 10⁵ m/s. With one relaxation time, the current's spin polarisation is 80%, in favour of the majority spin."]}, "run_times": {"this_property": ["r²SCAN single point with band energies, 3 runs (6 atoms, 1,296 k-points, spin-polarised): from 19 s (bands at 320 k-points) to 23 s (bands at 212 k-points) on 16 vCPUs (Intel Xeon), summing to 64 s.", "BoltzTraP2, band interpolation and Boltzmann transport, 2 runs (6 atoms, 14 bands): 23 s (212 irreducible k-points) and 23 s (491 irreducible k-points) on 4 vCPUs (AMD EPYC).", "Together these used 20 vCPU-minutes."]}}